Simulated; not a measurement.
{"formula": "SrTiO3", "space_group": "Imma", "property": "core-level shift in X-ray photoemission", "of": {"line": "Sr 3d", "reference": "strontium, in space group 225"}, "method": {"name": "r²SCAN without spin–orbit coupling, with a core electron taken out of one atom in a supercell of 80 atoms, and the valence electrons relaxed (ΔSCF). Our own script subtracts the reference crystal's result", "program": "VASP 6.6.1, with our DFT code and pydefect 0.10.1 for a charged supercell's images", "known_error": "In our tests on 16 lines of oxides with a gap, 11 shifts were 0.4 to 1.5 eV above the measured ones, by 1.1 on average, and the others, which were Ti's and those of the narrow-gap Bi₂O₂Se, were up to 0.8 below them."}, "notes": ["The hole leaves the supercell charged. The screening part includes a correction of +0.37 eV for its periodic images, with the electrons' permittivity of 5.6 to 5.7 that our DFT code gives in r²SCAN.", "Counted from the valence band's top, as the known error's measurements of such crystals are too, a shift tells as much of that top as of the atom's charge. Counted from the Fermi level, as most spectra are, the line would lie higher by up to that top's real distance from the conduction band. The top is r²SCAN's, whose error differs between kinds of state, so a small shift between two crystals with unlike tops may be the functional's.", "A positive shift is a higher binding energy than the reference's. The initial-state part is from the level's depth in the ground state, and the screening part is positive where the hole is screened less well than in the reference. Satellites, vibrations and surfaces are left out.", "The level's depth is from the crystal's own cell, and the screening part from two runs of the supercell with the same settings, with the hole and without. There the hole's atom is a species of its own, and the others may have softer PAW files.", "The reference was calculated at its measured structure.", "The remaining notes are on the crystal's structure and ground state.", "The gap in r²SCAN is typically 20 to 30% too narrow, by our tests."], "structure": {"cell": {"a": 5.522, "b": 7.805, "c": 5.53}, "sites": [["Sr", "4e", 0, 0.25, 0.5003], ["Ti", "4a", 0, 0, 0], ["O", "4e", 0, 0.25, 0.0228], ["O", "8g", 0.25, 0.5115, 0.25]], "relaxed_in": "r²SCAN", "starting_structure": "a calculated one from the Open Quantum Materials Database"}, "values": {"binding_energy_from_the_valence_band_top_eV": 131.3, "binding_energy_shift_eV": -2.9, "initial_state_part_eV": -4.42, "screening_part_eV": 1.52, "counted_from": "the valence band's top", "reference_counted_from": "the Fermi level"}, "measured": ["The measured binding energy of the core level of its Sr atoms is 130.54 eV, for the 3d5/2 line, counted from the valence band's top, by x-ray photoemission, on a Nb-doped single crystal, for the crystal whose published structure has space group Pm-3m (Chambers et al., arXiv:1006.1378, 2010)."], "ground_state": {"method": "r²SCAN", "program": "our DFT code", "energy_above_hull_meV_per_atom": 0, "magnetic_order": "none"}, "notes_on_the_results": {"notes": ["The remaining notes are on the crystal's structure and ground state.", "The crystal's relaxation began in space group Pnma with 20 atoms in the primitive cell, and ended within 0.03 Å of the higher symmetry of space group Imma."]}, "run_times": {"this_property": ["Our DFT code, r²SCAN DFPT permittivity and Born charges with their ground state (10 atoms, 144 k-points, further k-points of its own for the field's response): 12 s on 16 vCPUs (AMD EPYC).", "pydefect, image-charge correction: 2 s on 4 vCPUs (AMD EPYC).", "Its runs, timed or not, include those on its reference."]}}